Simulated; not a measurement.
{"formula": "CuCrZrS4", "space_group": "Imma", "property": "electric field gradients and quadrupole couplings", "method": {"name": "r²SCAN", "program": "dft", "known_error": "In our tests on 74 crystals, none a known magnet or with a U, 83 quadrupole couplings lay typically 10% from the measured ones, but small ones can be far off, and in four salts with nearly degenerate d orbitals Fe's Mössbauer splittings were mostly 1.6 to 3 times too large."}, "notes": ["The gradients are for atoms at rest. Vzz is the tensor's principal value of largest size. A coupling is the size of eQVzz/h, for the isotope's tabulated quadrupole moment Q (Stone, IAEA, INDC(NDS)-0833, 2021). A site's number counts its element's sites in the structure's order.", "The gradients are those of the magnetic state, whose order, uneven filling of the orbitals or slight distortion can give a site a gradient or an asymmetry that the structure's symmetry forbids. Where it makes a site's atoms differ, the largest is given. An NQR line leaves out the hyperfine field of that order, which would split it.", "The remaining notes are on the crystal's structure and ground state.", "r²SCAN can choose the wrong magnetic order, or give one to a crystal that really has none."], "caution": "Some of these results are doubtful; see the notes after them.", "structure": {"cell": {"a": 7.245, "b": 7.204, "c": 10.112}, "sites": [["Cu", "4e", 0, 0.25, 0.6203], ["Cr", "4a", 0, 0, 0], ["Zr", "4c", 0.25, 0.25, 0.25], ["S", "8h", 0, -0.0006, 0.7581], ["S", "8i", 0.2291, 0.25, 0.9977]], "relaxed_in": "r²SCAN", "starting_structure": "a calculated one from the Materials Project"}, "values": {"sites": {"Cu": {"Vzz_1e21_V_per_m2": -2.2, "asymmetry": 0.73, "Vzz_axis": "along a", "isotope": "63Cu", "quadrupole_coupling_size_MHz": 11.7, "highest_NQR_line_MHz": 6.36}, "Cr": {"Vzz_1e21_V_per_m2": -1.24, "asymmetry": 0.65, "isotope": "53Cr", "quadrupole_coupling_size_MHz": 4.48, "highest_NQR_line_MHz": 2.39}, "Zr": {"Vzz_1e21_V_per_m2": 1.54, "asymmetry": 0.45, "isotope": "91Zr", "quadrupole_coupling_size_MHz": 6.55, "highest_NQR_line_MHz": 1.9}, "S1": {"Vzz_1e21_V_per_m2": 4.16, "asymmetry": 0.81, "isotope": "33S", "quadrupole_coupling_size_MHz": 6.99, "highest_NQR_line_MHz": 3.85}, "S2": {"Vzz_1e21_V_per_m2": -5.26, "asymmetry": 0.16, "isotope": "33S", "quadrupole_coupling_size_MHz": 8.83, "highest_NQR_line_MHz": 4.43}}}, "ground_state": {"method": "r²SCAN", "program": "dft", "energy_above_hull_meV_per_atom": 0, "magnetic_order": "antiferromagnetic"}, "notes_on_the_results": {"notes": ["By Löwdin's projections, Cu's d orbitals hold 9.75 electrons, and dxy + dx²−y² − (dxz + dyz)/2 − dz² is −0.01, with z along the axis of Vzz. These counts move charge from anions to cations, so they compare only between sites with like neighbours, and to about 0.03 electron. A positive imbalance makes Vzz more positive, but uneven p orbitals, which aren't counted, often outweigh it.", "Where the asymmetry is near 1, Vzz's sign and axis say little.", "The remaining notes are on the crystal's structure and ground state.", "Without a U, the gap in r²SCAN of a compound with moments on an open d shell can be several times too narrow."]}, "run_times": {"this_property": ["r²SCAN single point with electric field gradients (28 atoms, 192 k-points, spin-polarised): 91 s on 16 vCPUs (AMD EPYC).", "r²SCAN single point (28 atoms, 192 k-points, spin-polarised): 1.9 min on 16 vCPUs (AMD EPYC).", "Together these used 55 vCPU-minutes."]}}